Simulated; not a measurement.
{"material": "amorphous SiO₂/largely crystalline HfO₂ with an oxide layer of 50% Ce and 50% Yb, at 3.6×10¹⁴ cations/cm²", "family": "thinner and thicker dipole layers between amorphous silica and largely crystalline hafnia", "design": {"dopant": "Ce", "codopant": "Yb", "share": 50, "cations": 4}, "added_cations_1e14_per_cm2": {"Ce": 1.81, "Yb": 1.81}, "method": "Learned potentials made this structure. NEP89 quenched the two films, and PET-MAD relaxed them, and then, with every mass set to 25 u, melted the middle of the stack at 5000 K, held it at 3200 K for 4.5 ps, cooled it to 1400 K in 9 ps and then to 100 K, and relaxed it. r²SCAN in VASP at 420 eV (PAW, Γ point, dipole correction) then relaxed it for up to 12 steps, towards 0.12 eV/Å. Atoms tagged 0 stayed where the potentials put them, and those tagged 2 moved as one body. A threshold shift is the vacuum step of a blank, which is the same stack with a layer of HfO₂, less this stack's. The learned potential is poor for open 4f shells, so it melted Lu in place of Yb, and only the DFT relaxation tells the two apart. There Yb is trivalent, with its 4f electrons held in the core, so their levels are left out of the gap. Our DFT code has no PAW file of Eu, Gd or Yb with 4f in the core, so VASP calculated these cells. The undoped ones are our DFT code's. The blank's layer has as many cations as this one. What HSE06 adds to the blank is taken from a blank with eight. No cell was tested for whether bonds still join the silica to the hafnia.", "check_against_measurements": "At this dose the method failed its check. With La, Al and Y, mean shifts from the blank were 0.165 V off, where predicting no shift gives 0.166, though the three came out in the measured order. From the stack with no layer, which wasn't the check's zero, they were 0.05 V off. The measured values were interpolated or scaled from other doses, and the other elements and quantities are unchecked at this one. No measured shift was compared for Ce. No measured shift was compared for Yb.", "limits": "There is no silicon channel, gate metal or fixed charge, and the layer was put at the interface by hand. The potentials have no explicit long-range electrostatics. PET-MAD's energies favour large dipoles more than r²SCAN's do, so it probably exaggerates differences between layers. The slab's free faces can set its gap. The melt's height is fixed by an assumed volume for each oxide, which the added thickness mostly repeats.", "note": "This is one small glass. Its step scatters from glass to glass by 0.6 to 1.2 V, depending on the layer, so only the mean of many is a prediction. A state's shares are of its weight inside VASP's PAW spheres, and another division would give other shares.", "zero_of_the_shifts": "The blank only adds HfO₂ to HfO₂, which should shift nothing, yet its vacuum step lies 0.21 ± 0.05 V from that of the stack with no layer, for an unknown cause. So the zero of these shifts is unsure by about that much, and those from the blank were mostly more negative than the measured ones.", "threshold_shift_of_all_cells_V": {"mean": -0.228, "standard_error": 0.074, "cells": 122, "mean_from_the_stack_with_no_layer": -0.015}, "r2SCAN": {"vacuum_step_hafnia_less_silica_eV": -1.347, "slab_gap_eV": 1.454, "highest_filled_state_shares": {"O": 0.96, "Si": 0.01, "Hf": 0.02, "Ce": 0.01, "Yb": 0.0}, "lowest_empty_state_shares": {"O": 0.02, "Si": 0.0, "Hf": 0.0, "Ce": 0.98, "Yb": 0.0}, "threshold_shift_V": -0.538, "largest_force_left_eV_per_angstrom": 0.094, "dopants": {"Ce": {"effective_coordination_number": 3.65, "oxygen_bond_angstrom": 2.093, "share_of_its_oxygens_on_Si": 0.38, "share_of_its_oxygens_on_Hf": 0.62}, "Yb": {"effective_coordination_number": 5.49, "oxygen_bond_angstrom": 2.242, "share_of_its_oxygens_on_Si": 0.36, "share_of_its_oxygens_on_Hf": 0.64}}, "Si_O_Si_bridges": 42, "oxygens_on_one_Si": 12, "O_O_bonds": 0}, "structure_from_the_learned_potentials": {"cell_angstrom": [10.5, 10.5, 29.0], "elements": "O O Si O Si Si Si O O O O Si O O O O O O O Si O Si O Si O Si Si O O Si O Si O O O O O Si O O Si O Si Si O O Si O O O O Si Si O O O Si O Si O O O O O O O O Si O Si Si O Hf O O Hf O Hf O O Hf O Hf O O O O O Hf Hf O O Hf O O O O Hf O O Hf O O O O O O O Hf Hf O O O O Hf O Hf O Hf Hf O O Hf Hf Hf O O Hf O O Hf O Hf O O O O Hf O Hf O O O O O Ce O O O Ce O Yb O O Yb", "tags": "01110001101101101001010101101101101111000100010111111011000110001001110122111111122221211221121121211211112212212122222112221121222221112211212111111111111", "positions_angstrom": [[1.367, 3.552, 9.477], [1.197, 3.595, 12.425], [6.798, 5.005, 9.957], [5.178, 9.738, 13.456], [2.68, 0.043, 7.682], [1.785, 3.06, 7.981], [7.221, 2.867, 6.366], [6.637, 7.696, 17.804], [9.067, 9.879, 11.291], [1.906, 1.447, 7.914], [6.638, 8.911, 11.552], [5.259, 8.664, 12.275], [5.672, 4.278, 9.069], [9.81, 7.367, 11.653], [3.439, 5.833, 11.811], [3.459, 10.0, 9.028], [3.007, 0.238, 12.784], [0.466, 3.497, 7.056], [2.461, 7.602, 9.008], [1.48, 0.455, 12.444], [6.526, 1.433, 5.964], [3.722, 1.945, 15.612], [8.234, 2.994, 7.718], [7.525, 10.106, 10.984], [9.153, 5.465, 6.988], [4.986, 6.032, 11.979], [9.844, 6.449, 15.817], [6.089, 9.77, 7.198], [7.288, 1.013, 11.745], [8.074, 1.614, 13.078], [8.081, 5.749, 9.306], [10.292, 8.881, 11.209], [1.304, 1.348, 11.096], [5.876, 3.805, 6.579], [5.373, 7.221, 13.024], [10.138, 6.578, 14.172], [5.978, 6.183, 10.726], [1.829, 2.907, 10.936], [10.291, 7.312, 8.301], [7.688, 7.738, 7.776], [4.943, 3.433, 7.889], [1.12, 8.815, 15.918], [8.811, 6.591, 8.109], [9.366, 3.856, 6.836], [3.839, 0.305, 6.534], [4.03, 8.548, 11.175], [5.399, 0.698, 6.931], [3.338, 3.16, 11.294], [5.449, 4.648, 12.767], [7.139, 2.885, 13.561], [8.005, 5.539, 13.003], [0.223, 2.759, 13.548], [7.054, 4.218, 12.666], [5.242, 8.067, 8.988], [7.323, 3.962, 11.083], [0.816, 1.218, 13.722], [3.756, 8.474, 9.56], [8.5, 3.417, 5.446], [6.584, 8.789, 8.366], [2.96, 8.52, 14.152], [0.248, 3.486, 14.953], [1.533, 9.385, 7.385], [3.312, 3.668, 7.679], [7.314, 9.8, 9.415], [8.231, 8.122, 13.677], [0.505, 9.265, 9.778], [5.182, 1.82, 8.121], [8.99, 6.861, 13.033], [9.396, 2.515, 12.659], [3.677, 9.942, 14.036], [1.046, 8.33, 8.564], [0.712, 9.483, 12.444], [8.309, 9.777, 22.02], [4.811, 0.712, 23.547], [4.605, 2.111, 19.321], [3.196, 4.258, 13.117], [0.843, 6.123, 16.328], [5.07, 3.642, 18.086], [8.242, 4.893, 19.874], [2.66, 7.519, 17.946], [10.205, 1.149, 19.269], [10.056, 5.645, 21.738], [1.304, 4.526, 22.024], [3.059, 0.389, 21.735], [3.057, 5.636, 21.729], [8.231, 7.425, 19.745], [10.059, 0.394, 21.727], [4.934, 2.514, 16.492], [3.0, 0.926, 19.575], [6.559, 7.112, 23.12], [1.307, 0.711, 23.548], [6.962, 2.643, 18.491], [2.621, 7.224, 15.628], [1.304, 3.153, 23.498], [4.86, 4.897, 19.913], [3.807, 0.335, 15.365], [4.804, 3.154, 23.502], [8.348, 4.107, 17.937], [3.056, 3.11, 21.542], [4.535, 7.892, 16.232], [6.42, 0.947, 19.462], [8.306, 5.964, 23.554], [2.842, 5.552, 14.601], [1.264, 10.182, 19.882], [10.139, 4.996, 18.252], [3.132, 10.183, 17.999], [10.057, 8.367, 21.541], [6.558, 8.366, 21.537], [6.527, 6.391, 19.502], [10.058, 7.115, 23.126], [4.808, 5.963, 23.543], [8.653, 5.377, 16.2], [10.059, 3.118, 21.54], [6.408, 10.201, 17.946], [3.059, 7.109, 23.116], [3.058, 8.362, 21.533], [10.059, 1.861, 23.122], [6.56, 0.393, 21.73], [6.559, 1.859, 23.125], [4.812, 8.833, 18.023], [1.365, 5.558, 20.05], [8.309, 0.711, 23.548], [1.308, 9.776, 22.019], [3.058, 1.859, 23.126], [9.984, 6.322, 19.696], [4.803, 10.136, 19.956], [8.307, 8.406, 23.493], [3.157, 6.054, 19.342], [4.807, 8.404, 23.491], [8.31, 3.153, 23.495], [4.807, 4.521, 22.023], [6.559, 5.64, 21.732], [8.308, 4.528, 22.025], [6.495, 5.128, 17.896], [4.753, 7.404, 19.475], [1.483, 2.168, 19.13], [1.31, 8.405, 23.492], [4.809, 9.775, 22.019], [3.229, 4.67, 17.889], [1.31, 9.135, 17.861], [1.31, 5.964, 23.549], [5.78, 5.265, 15.322], [6.553, 3.114, 21.544], [10.135, 10.378, 17.752], [8.517, 0.518, 14.158], [6.572, 6.86, 15.575], [9.614, 2.526, 17.928], [8.34, 0.137, 19.825], [9.081, 7.913, 16.204], [1.129, 3.744, 17.031], [10.46, 7.9, 18.64], [9.758, 9.382, 14.624], [3.621, 2.7, 14.21], [2.359, 2.192, 16.481], [8.433, 8.92, 18.209]]}, "structure_after_r2SCAN": {"cell_angstrom": [10.5, 10.5, 29.0], "elements": "O O Si O Si Si Si O O O O Si O O O O O O O Si O Si O Si O Si Si O O Si O Si O O O O O Si O O Si O Si Si O O Si O O O O Si Si O O O Si O Si O O O O O O O O Si O Si Si O Hf O O Hf O Hf O O Hf O Hf O O O O O Hf Hf O O Hf O O O O Hf O O Hf O O O O O O O Hf Hf O O O O Hf O Hf O Hf Hf O O Hf Hf Hf O O Hf O O Hf O Hf O O O O Hf O Hf O O O O O Ce O O O Ce O Yb O O Yb", "tags": "01110001101101101001010101101101101111000100010111111011000110001001110122111111122221211221121121211211112212212122222112221121222221112211212111111111111", "positions_angstrom": [[1.367, 3.552, 9.477], [1.09, 3.675, 12.39], [6.779, 5.033, 9.955], [5.079, 9.8, 13.486], [2.68, 0.043, 7.682], [1.785, 3.06, 7.981], [7.221, 2.867, 6.366], [6.415, 8.006, 17.684], [9.036, 9.998, 11.259], [1.906, 1.447, 7.914], [6.573, 9.02, 11.563], [5.202, 8.744, 12.287], [5.672, 4.278, 9.069], [9.676, 7.459, 11.608], [3.374, 5.929, 11.752], [3.459, 10.0, 9.028], [2.921, 0.34, 12.758], [0.466, 3.497, 7.056], [2.461, 7.602, 9.008], [1.384, 0.527, 12.441], [6.526, 1.433, 5.964], [3.512, 2.088, 15.583], [8.234, 2.994, 7.718], [7.478, 10.187, 10.971], [9.153, 5.465, 6.988], [4.924, 6.105, 11.94], [9.632, 6.624, 15.762], [6.089, 9.77, 7.198], [7.2, 1.099, 11.716], [7.954, 1.716, 13.054], [8.081, 5.749, 9.306], [10.229, 8.954, 11.188], [1.219, 1.407, 11.086], [5.876, 3.805, 6.579], [5.318, 7.285, 13.004], [9.981, 6.748, 14.134], [5.946, 6.218, 10.705], [1.78, 2.949, 10.948], [10.291, 7.312, 8.301], [7.688, 7.738, 7.776], [4.943, 3.433, 7.889], [0.926, 8.998, 15.824], [8.811, 6.591, 8.109], [9.366, 3.856, 6.836], [3.839, 0.305, 6.534], [3.995, 8.592, 11.173], [5.399, 0.698, 6.931], [3.276, 3.226, 11.34], [5.353, 4.728, 12.756], [7.042, 2.985, 13.574], [7.877, 5.651, 12.994], [0.107, 2.848, 13.507], [6.955, 4.312, 12.671], [5.242, 8.067, 8.988], [7.279, 4.012, 11.108], [0.701, 1.308, 13.7], [3.756, 8.474, 9.56], [8.5, 3.417, 5.446], [6.584, 8.789, 8.366], [2.82, 8.64, 14.125], [0.085, 3.609, 14.901], [1.533, 9.385, 7.385], [3.312, 3.668, 7.679], [7.314, 9.8, 9.415], [8.083, 8.26, 13.611], [0.505, 9.265, 9.778], [5.182, 1.82, 8.121], [8.834, 6.992, 12.986], [9.284, 2.591, 12.617], [3.567, 10.048, 14.019], [1.046, 8.33, 8.564], [0.624, 9.552, 12.444], [8.06, 10.212, 21.87], [4.562, 1.148, 23.398], [4.351, 2.446, 19.182], [3.061, 4.407, 13.097], [0.634, 6.292, 16.279], [4.839, 3.965, 17.93], [7.982, 5.226, 19.749], [2.376, 7.778, 17.861], [9.964, 1.413, 19.149], [9.808, 6.08, 21.589], [1.056, 4.961, 21.874], [2.81, 0.824, 21.586], [2.809, 6.072, 21.58], [7.999, 7.735, 19.623], [9.81, 0.829, 21.578], [4.711, 2.696, 16.456], [2.769, 1.239, 19.408], [6.31, 7.548, 22.971], [1.058, 1.146, 23.399], [6.707, 2.96, 18.376], [2.397, 7.375, 15.586], [1.056, 3.588, 23.349], [4.638, 5.232, 19.764], [3.672, 0.476, 15.332], [4.555, 3.59, 23.352], [8.102, 4.377, 17.839], [2.808, 3.546, 21.392], [4.296, 8.02, 16.214], [6.16, 1.264, 19.306], [8.057, 6.4, 23.405], [2.623, 5.719, 14.533], [1.027, 10.522, 19.746], [9.863, 5.278, 18.133], [2.899, 10.437, 17.889], [9.809, 8.803, 21.392], [6.309, 8.801, 21.388], [6.293, 6.717, 19.374], [9.81, 7.55, 22.977], [4.56, 6.398, 23.394], [8.43, 5.535, 16.066], [9.81, 3.553, 21.391], [6.157, 10.5, 17.817], [2.81, 7.545, 22.967], [2.81, 8.797, 21.384], [9.811, 2.296, 22.972], [6.311, 0.829, 21.581], [6.31, 2.294, 22.976], [4.592, 9.128, 17.898], [1.119, 5.852, 19.887], [8.061, 1.146, 23.398], [1.059, 10.211, 21.87], [2.81, 2.295, 22.977], [9.742, 6.622, 19.546], [4.554, 10.488, 19.816], [8.059, 8.842, 23.344], [2.922, 6.352, 19.218], [4.559, 8.84, 23.342], [8.062, 3.588, 23.346], [4.559, 4.957, 21.874], [6.31, 6.076, 21.582], [8.06, 4.963, 21.876], [6.286, 5.452, 17.768], [4.511, 7.722, 19.343], [1.225, 2.469, 19.003], [1.062, 8.84, 23.343], [4.561, 10.211, 21.87], [2.999, 4.964, 17.762], [1.081, 9.411, 17.743], [1.062, 6.399, 23.4], [5.43, 5.337, 15.345], [6.304, 3.55, 21.395], [9.915, 10.658, 17.621], [8.372, 0.634, 14.152], [6.296, 6.935, 15.565], [9.378, 2.811, 17.846], [8.092, 0.452, 19.683], [8.885, 8.078, 16.16], [0.901, 3.942, 16.987], [10.231, 8.214, 18.548], [9.609, 9.509, 14.561], [3.399, 2.837, 14.181], [2.149, 2.346, 16.453], [8.206, 9.21, 18.084]]}, "run_times": ["melt and quench of 2 cells with the learned potential PET-MAD, 64 runs (155 atoms): 1,972 to 4,486 s each on 4 vCPUs (AMD EPYC, Intel Xeon).", "r²SCAN relaxation in VASP, 128 runs (155 atoms): 1,279 to 12,850 s each on 16 vCPUs (AMD EPYC, Intel Xeon).", "HSE06 single point in VASP, 4 runs (155 atoms): 1,274 to 2,523 s each on 16 vCPUs (AMD EPYC, Intel Xeon)."]}